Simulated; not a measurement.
{"property": "core-level binding energies and their shifts (XPS)", "surface": "amorphous InGaZnO₄ with 6.9 OH per nm²", "species": "What this step leaves on the surface.", "step": "Co-reactant's ligand exchange, on amorphous InGaZnO₄ with 6.9 OH per nm²: first BCl₃ binds at O–H and loses Cl as HCl; and in this step H₂O replaces the grafted group's Cl with OH, releasing HCl", "equation": "O–BCl₂* + H₂O → O–BCl(OH)* + HCl", "notation": "A star marks what is bound to the surface. The atoms before a grafted atom count the surface's hydrogens that its ligands have taken, and it may be bonded to more.", "molecules": ["BCl₃, boron trichloride", "H₂O, water", "HCl, hydrogen chloride"], "structure_from": "r²SCAN+rVV10 in our DFT code relaxed it, after a search with a learned potential. Nothing here shows that the step occurs, and the product may have lower forms.", "series": ["Core levels after a step on several surfaces: first BCl₃ binds at X–H and loses Cl as HCl; and in this step H₂O replaces the grafted group's Cl with OH, releasing HCl, changing the surface", "Core levels after a step on amorphous InGaZnO₄ with 6.9 OH per nm²: first MCl₃ binds at O–H and loses Cl as HCl; and in this step H₂O replaces the grafted group's Cl with OH, releasing HCl, changing the central atom M"], "slab": "The slab was cut from a glass that the learned potential PET-MAD-S 1.6 quenched from the melt, and that r²SCAN+rVV10 relaxed to zero stress. Its lower part is held, and carries three split water molecules. That potential placed the water, and annealed the slab, and r²SCAN+rVV10 then chose among several forms. Here its cell has 56 O, 12 Zn, 12 In, 12 Ga, 14 H, B and Cl in all, on 1.16 nm², which makes 0.86 of the added species per nm². This is one patch of 1.2 nm² of one glass, whose sites differ from each other and from other patches'. The clean face is metastable, as a rearranged form of a slab of 105 atoms lies about 0.4 eV lower in r²SCAN+rVV10.", "definition": "A binding energy is the energy that takes one electron out of that atom's core shell, with the other electrons relaxed and the nuclei held, as in the main line of an X-ray photoelectron spectrum (XPS). It counts from the clean face's vacuum level, with the substrate's own lines held where they are on the clean face, as spectra are aligned in practice. A measured spectrum counts from the sample's Fermi level, and so lies several eV lower, so it's the distances between the lines here, the substrate's included, that compare with one. A shift is this line less the other, so that a positive one is a higher binding energy. Its initial-state part is the change in the depth of the shell's Kohn–Sham level without a hole, and its final-state part is the rest, which is negative where the hole is better screened. Satellites, multiplets and vibrations are left out.", "method": "Plane-wave PAW DFT in VASP 6.6.1, in r²SCAN, HSE06 and PBEsol, all on that one structure, with a cutoff of 450 eV, real-space projectors, Gaussian smearing of 0.05 eV, the Γ point, and the Coulomb kernel cut off across the vacuum. The PAW files are O, Zn, In_d, Ga_d, H, B and Cl_GW. Each energy is the difference of two self-consistent total energies, with and without the hole (ΔSCF). The hole is spherical and has no spin, and the rest of the core is frozen. The runs have no spin. The electron leaves the slab. Our own classical correction turns the thin slab, with a hole in every cell, into a thick solid with one hole. It treats the hole as a charge in a layered dielectric (after Komsa and Pasquarello, Phys. Rev. Lett. 110, 095505, 2013), whose permittivity is the slab's own answer to a field in r²SCAN. With a hole the bands' fillings are held, with few or no empty bands, so VASP's warnings of too few bands and of their order are expected. The energy is minimised until a step gains under 3 meV, or for at most 16 steps (twice, if those still gain over 30), in PBEsol from the ground state's orbitals, and then in each other functional from the last one's. That aims at the state which grows out of the ground state, though where the hole pulls an empty level down, electrons can drift into it. Charges are Bader's, from critic2, and count the hole's own. They're only a rough guide to a shift, since a hole makes its atom's basin swell, and the border between two atoms of one element moves easily. So a species' gain of Bader electrons overstates what the hole draws from the slab, most of all where its atom is bonded to the surface. A bond here is a distance within about 0.4 Å of the sum of two covalent radii.", "scale": "The calculation gives only differences, so each functional is made to match one measured line of each element, which no shift depends on: B 1s at 199.98 eV in BCl3 gas (as given by Beach, 1985); Cl 2p3/2 at 207.39 eV in HCl gas (as given by Beach, 1985); O 1s at 539.9 eV in H2O gas (as given by Ozaki et al., 2016); Zn 2p3/2 at 1021.8 eV from the Fermi level in zinc (as given by the X-Ray Data Booklet), with HSE06 made to match r²SCAN on ZnMe2 gas instead; Ga 2p3/2 at 1116.4 eV from the Fermi level in gallium (as given by the X-Ray Data Booklet), with HSE06 made to match r²SCAN on GaMe3 gas instead; In 3d5/2 at 443.9 eV from the Fermi level in indium (as given by the X-Ray Data Booklet), with HSE06 made to match r²SCAN on InMe3 gas instead. ", "known_errors": "Our lab check was on OH, water and small molecules on oxides, half of them on TiO₂. r²SCAN missed 14 measured shifts between two lines of one element in one sample by 0.30 eV on average, or 11% of their mean size (HSE06 by 0.31 eV and PBEsol by 0.29 eV), and by 1.1 at most, and had the right sign in 14 of the 14 of 0.2 eV or more. It missed 4 distances between lines of unlike elements by 0.34 eV on average, or 0.16% (HSE06 by 0.26 eV and PBEsol by 0.53 eV), and by 0.5 at most. That met our own marks. It had no case like this one, with such a species on this sort of substrate, so these values' errors may be larger. The scale of Zn, Ga and In is set in a metallic crystal, and carries over to other materials less well. On such scales r²SCAN's binding energies of gases were off from measurements by -0.1 to +0.1 eV for Sn, -1.2 to -0.3 eV for Ti, -1.1 to -0.3 eV for Cr, +0.3 to +0.4 eV for Fe and +0.2 to +0.9 eV for Co (at most 0.3%), and no other element was tested. A distance between such a line and another element's has that error too, and shifts between like compounds should be surer. On the molecules by which we chose the PAW files, r²SCAN's shifts differed on average from those of all-electron PySCF, whose whole core relaxes, by 0.10 eV for B (3%; 5 molecules; 0.12 eV in the final-state part alone), 0.09 eV for Cl (3%; 7 molecules; 0.03 eV in the final-state part alone), 0.03 eV for O (2%; 8 molecules; 0.05 eV in the final-state part alone), 0.14 eV for Zn (6%; 3 molecules; 0.29 eV in the final-state part alone), 0.04 eV for Ga (2%; 4 molecules; 0.29 eV in the final-state part alone) and 0.04 eV for In (2%; 3 molecules; 0.08 eV in the final-state part alone). In tests on a few insulators and semiconductors, a line moved by 0.03 eV on average and 0.16 at most with the holes twice as far apart, at the same coverage (21 holes, in PBEsol); by 0.03 eV on average and 0.10 at most with a thicker slab (9 holes, in PBEsol); by 0.01 eV on average and 0.08 at most with a finer k-mesh (15 holes, in PBEsol); by 0.03 eV on average and 0.13 at most with a cutoff of 600 eV and exact projectors (9 holes, in r²SCAN). Between our thin slabs of one compound, the distance of the substrate's own lines from each other varies by up to about 0.4 eV (0.7 in SrTiO₃). No shift of a surface species from a free molecule was checked against measurements, and such a one also has the error of the face's vacuum level. The lines are for this coverage, and include the field of the species in the other cells. In three PBEsol tests outside metals, a quarter of the coverage moved a line by 0.14 to 0.37 eV, or 14 to 27% of the species' change to the vacuum level. A line also depends on its structure: bonds 0.02 Å shorter moved one molecule's Hf 4f by 0.22 eV.", "substrate": {"about": "Its own lines are of a hole on one atom near the clean slab's middle, which is only 5 Å under its outermost atoms, moved by their initial-state shifts to the mean of that element's atoms there.", "binding_energy_eV": {"In 3d5/2": {"r²SCAN": 448.97, "HSE06": 449.05, "PBEsol": 448.82}, "Ga 2p3/2": {"r²SCAN": 1121.72, "HSE06": 1121.84, "PBEsol": 1121.49}, "Zn 2p3/2": {"r²SCAN": 1025.85, "HSE06": 1025.97, "PBEsol": 1025.75}, "O 1s": {"r²SCAN": 534.55, "HSE06": 534.54, "PBEsol": 534.64}}, "standard_deviation_of_those_atoms'_levels_in_r²SCAN_eV": {"In": 0.35, "Ga": 0.36, "Zn": 0.21, "O": 0.43}, "electronic_permittivity_in_the_slab's_middle_in_r²SCAN": 4.0, "change_of_the_vacuum_level_from_the_clean_face's_in_r²SCAN_eV": 0.64}, "lines": [{"line": "B 1s", "atom": "B1", "which_is": "B in BClHO, bonded to O and Cl, and to O of the surface", "atoms_like_it_with_itself": 1, "bond_lengths_ang": {"O": [1.36], "Cl": [1.83], "surface O": [1.33]}, "height_over_the_clean_face's_outermost_heavy_atom_ang": 0.2, "binding_energy_eV": {"r²SCAN": 196.81, "HSE06": 196.78, "PBEsol": 196.76}, "shifts": [{"from": "free BCl3's B bonded to 3 Cl", "eV": {"r²SCAN": -3.17, "HSE06": -3.2, "PBEsol": -3.22}, "initial-state_part_in_r²SCAN_eV": -2.67, "final-state_part_in_r²SCAN_eV": -0.5}], "in_r²SCAN": {"bader_charge_without_and_with_the_hole_e": [2.26, 1.68], "species'_gain_of_bader_electrons_with_the_hole": 0.57, "correction_for_the_hole's_images_already_included_eV": 2.89}}, {"line": "Cl 2p3/2", "atom": "Cl2", "which_is": "Cl in BClHO, bonded to B", "atoms_like_it_with_itself": 1, "bond_lengths_ang": {"B": [1.83]}, "hydrogen_bonds": ["accepted from O, 2.49 Å from the H"], "height_over_the_clean_face's_outermost_heavy_atom_ang": 1.2, "binding_energy_eV": {"r²SCAN": 204.3, "HSE06": 204.35, "PBEsol": 204.26}, "shifts": [{"from": "free BCl3's Cl bonded to B", "eV": {"r²SCAN": -2.58, "HSE06": -2.55, "PBEsol": -2.6}, "initial-state_part_in_r²SCAN_eV": -1.46, "final-state_part_in_r²SCAN_eV": -1.12}], "in_r²SCAN": {"bader_charge_without_and_with_the_hole_e": [-0.74, 0.04], "species'_gain_of_bader_electrons_with_the_hole": 0.17, "correction_for_the_hole's_images_already_included_eV": 3.02}}, {"line": "O 1s", "atom": "O3", "which_is": "O in BClHO, bonded to H and B", "atoms_like_it_with_itself": 1, "bond_lengths_ang": {"H": [0.99], "B": [1.36]}, "hydrogen_bonds": ["donated to O, 1.76 Å from the H"], "height_over_the_clean_face's_outermost_heavy_atom_ang": -0.5, "binding_energy_eV": {"r²SCAN": 536.83, "HSE06": 536.84, "PBEsol": 536.74}, "shifts": [{"from": "the substrate's own line", "eV": {"r²SCAN": 2.28, "HSE06": 2.31, "PBEsol": 2.1}, "initial-state_part_in_r²SCAN_eV": 0.47, "final-state_part_in_r²SCAN_eV": 1.81}, {"from": "free H2O's O bonded to 2 H", "eV": {"r²SCAN": -3.07, "HSE06": -3.06, "PBEsol": -3.16}, "initial-state_part_in_r²SCAN_eV": -0.37, "final-state_part_in_r²SCAN_eV": -2.7}], "in_r²SCAN": {"bader_charge_without_and_with_the_hole_e": [-1.49, null], "species'_gain_of_bader_electrons_with_the_hole": 0.2, "correction_for_the_hole's_images_already_included_eV": 2.82}}, {"line": "O 1s", "atom": "O4", "which_is": "surface O bonded to In, and to B of the species", "atoms_like_it_with_itself": 1, "bond_lengths_ang": {"In": [2.08], "species B": [1.33]}, "height_over_the_clean_face's_outermost_heavy_atom_ang": 0.1, "binding_energy_eV": {"r²SCAN": 535.47, "HSE06": 535.5, "PBEsol": 535.52}, "shifts": [{"from": "the substrate's own line", "eV": {"r²SCAN": 0.93, "HSE06": 0.96, "PBEsol": 0.88}, "initial-state_part_in_r²SCAN_eV": -0.2, "final-state_part_in_r²SCAN_eV": 1.13}], "in_r²SCAN": {"bader_charge_without_and_with_the_hole_e": [-1.46, -0.84], "correction_for_the_hole's_images_already_included_eV": 2.84}}, {"line": "Zn 2p3/2", "atom": "Zn5", "which_is": "surface Zn bonded to 4 O", "atoms_like_it_with_itself": 1, "bond_lengths_ang": {"O": [1.9, 1.97, 1.99, 2.02]}, "height_over_the_clean_face's_outermost_heavy_atom_ang": -2.6, "binding_energy_eV": {"r²SCAN": 1026.06, "HSE06": 1026.19, "PBEsol": 1025.96}, "shifts": [{"from": "the substrate's own line", "eV": {"r²SCAN": 0.22, "HSE06": 0.22, "PBEsol": 0.21}, "initial-state_part_in_r²SCAN_eV": 0.06, "final-state_part_in_r²SCAN_eV": 0.16}], "in_r²SCAN": {"bader_charge_without_and_with_the_hole_e": [1.3, 1.9], "correction_for_the_hole's_images_already_included_eV": 2.54}}], "agreement_of_the_functionals": {"shifts_whose_sign_they_agree_on": 6, "shifts_whose_sign_they_disagree_on": 0, "their_mean_span": "0.09 eV, or 4% of the shifts' mean size"}, "clean_face's_top_atoms'_binding_energies_in_r²SCAN_eV": ["O bonded to H, Ga and In, 2.7 Å deep: 535.99", "O bonded to H, Ga and In, 0.3 Å deep: 537.20", "Zn bonded to 4 O, 1.8 Å deep: 1026.25", "O bonded to H and Ga, 0.0 Å deep: 536.09", "O bonded to H and Ga, 0.4 Å deep: 536.46", "O bonded to H and 2 Zn, 1.8 Å deep: 536.45", "O bonded to H, In and Zn, 0.5 Å deep: 535.83"], "structure": {"about": "In Å, with z along the outward normal. The atoms with lines are numbered, and the rest of the species and the slab's nearest atoms follow.", "cell_ang": [[10.829, 0.0, 0.0], [0.318, 10.751, 0.0], [0.0, 0.0, 23.0]], "atoms": ["B1 0.00 0.00 0.00", "Cl2 -0.26 -1.48 1.04", "O3 1.15 0.08 -0.72", "O4 -0.97 0.89 -0.08", "Zn5 -0.85 -0.94 -2.82", "H 1.84 -0.62 -0.64", "O -7.65 -1.75 -0.70", "O -0.79 0.94 -3.10", "O 0.12 -2.48 -2.09", "O -2.75 -1.51 -2.90", "O 0.37 -0.97 -4.43", "In -0.72 2.32 -1.58", "H -7.17 -1.48 0.09", "H 0.41 -2.44 -1.17", "H -3.02 -0.69 0.22", "Zn 1.42 -2.52 -3.57", "H -0.91 -3.80 -2.54", "O 1.34 3.04 -1.45", "Ga 0.55 0.88 -4.86", "Ga -3.28 -1.76 -4.65", "Ga -6.52 -1.86 -2.14", "Zn -0.27 -2.12 -5.76", "O -1.34 4.07 -0.57", "Zn -3.28 -2.64 -1.39", "H -1.75 4.14 0.29", "O -3.72 -1.05 -0.34", "Zn -3.99 0.00 -1.93", "In -2.44 1.83 -4.20", "O -3.51 1.79 -2.28", "O -3.21 0.00 -5.20"]}, "run_times": ["the ground state of a slab in VASP, in PBEsol and then r²SCAN and then HSE06, with its answer to a field (108 atoms): 1,440 s on 16 vCPUs (AMD EPYC).", "a core hole of a slab in VASP, in PBEsol and then r²SCAN and then HSE06, 5 runs (108 atoms): 1,050 to 1,764 s each on 16 vCPUs (AMD EPYC)."]}